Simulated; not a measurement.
{"formula": "InGa5", "space_group": "P4/mmm", "property": "optical response and colour of a metal", "method": {"name": "r²SCAN", "program": "dft", "known_error": "In our tests on 21 metals, its reflectance near 633 nm missed the measured one by 4 percentage points in the median, but by 19 to 28 in copper, TiN and AuAl₂, and in an earlier test by 38 in VN."}, "notes": ["The spectrum is that of independent particles, without local fields or spin–orbit coupling. The free electrons' damping isn't calculated, but taken as 0.1 eV. The transitions between bands are smeared by 0.1 eV, and their lifetimes, which would smooth peaks and dips, are left out.", "A reflectance is a flat surface's at normal incidence, and the colour is that of its mirror reflection in daylight. They and ε are means over polarisations. The film is free-standing and has that mean ε, and the sunlight is AM1.5G. The sphere is far smaller than the wavelength, and a value for a range is a mean over photon energy.", "The lowest plasmon is taken as the first energy at which ε₁ rises through zero with an ε₂ under 2, or under 5 if that zero is sharp. The strongest peak of energy loss can lie far higher. Over 8 eV ε₁ often grazes zero, so the plasmon can be many eV wide, and another zero could have counted. Its energy hasn't been tested against measurement."], "values": {"unscreened_plasma_energy_of_free_electrons_eV": 11.15, "least_unscreened_plasma_energy_over_polarisations_eV": 10.25, "polarisation_of_plasmon_and_onset": "across c", "lowest_plasmon_eV": 13.06, "interband_onset_eV": null, "reflectance_percent": {"450 nm": 93, "550 nm": 93, "633 nm": 93, "650 nm": 93}, "permittivity_at_633_nm": {"ε1": -58, "ε2": 18}, "interband_ε2": {"0.5 eV": 130, "0.75 eV": 62, "1 eV": 48, "1.25 eV": 45, "1.5 eV": 42, "2 eV": 15, "3 eV": 4.4, "5 eV": 0.88}, "plasmonic_quality_−ε1/ε2_at_633_nm": 3.3, "colour_CIELAB": {"L*": 97, "a*": 0, "b*": 0, "C*": 0}, "sunlight_absorbed_by_an_opaque_piece_percent": 7, "daylight_through_a_10_nm_film_percent": 9, "width_of_hyperbolic_range_eV": 0.0, "absorption_of_a_small_sphere_in_water_um2_per_um3": {"400 to 700 nm": 2.0, "700 to 1350 nm": 0.69}, "mean_interband_ε2_from_800_to_2500_nm": 57}, "structure": {"cell": {"a": 3.076, "c": 12.223}, "sites": [["In", "1a", 0, 0, 0], ["Ga", "1d", 0.5, 0.5, 0.5], ["Ga", "2g", 0, 0, 0.3424], ["Ga", "2h", 0.5, 0.5, 0.1881]], "relaxed_in": "r²SCAN", "starting_structure": "a calculated one from the Alexandria database"}, "ground_state": {"method": "r²SCAN", "program": "dft", "energy_above_hull_meV_per_atom": 135, "magnetic_order": "none"}, "notes_on_the_results": {"notes": ["The free electrons' plasma energy is 11.15 eV (11.6 across c and 10.3 along c). The plasmon is given for light polarised across c, where the crystal conducts best. With the transitions between bands, the lowest plasmon lies at 13.06 eV, where that polarisation's ε₁ rises through zero and ε₂, with the free electrons' part, is 0.04.", "For light polarised across c, the ε₂ of the transitions between bands is already over 1 at 0.3 eV, the lowest energy that is looked at, so no onset is given. But it falls under 1 higher up. Counting only energies below 5 eV, it stays there longest from 4.62 eV, and that stretch lasts up to 21 eV, as far as is looked. A clear window, in which it stays under 1 just above the plasmon, is looked for only where the plasmon lies under 5 eV.", "At 633 nm, depending on the polarisation, it reflects 94% across c and 91% along c, a contrast of 2 points by the unrounded values.", "The absorption of a small sphere of it in water has no strong, clear peak between 0.5 and 5 eV, but rises to 23 μm² per μm³ by 5 eV. The sphere's plasmon needs ε₁ near −3.5 and a small ε₂."]}, "run_times": {"this_property": ["r²SCAN single point with independent-particle optics (6 atoms, 512 k-points, 128-point k-mesh for the optics, 78 bands, k·p interpolation between the k-points): 75 s on 4 vCPUs (AMD EPYC)."]}}